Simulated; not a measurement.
{"series": "Joins of Ru(0001) and Ir(111)", "what_changes": "the share of the two first planes' atoms that have changed places", "about": "These values are gathered from the members' own records, and the series may have further members that aren't given here. A pair of members is compared in the methods that have both. The methods disagree on it if two put it in opposite orders, each by more than any stated margin, and it's otherwise too close to tell if one is within that margin. Signs are counted likewise. A percentage is null where the mean size is within the margin. Agreement between methods doesn't show that they're right.", "quantities": [{"quantity": "the specific resistance at 300 K, in fΩ m²", "methods_and_checks": ["Landauer transmission at zero bias between perfect leads, by plane-wave DFT, with every method on one structure. The value is 1/G − (1/G₁ + 1/G₂)/2, where G₁ and G₂ are the ballistic conductances of the two leads alone. This method missed its lab check. On sharp joins of 27 pairs of elemental metals, the main method differed from the resistances measured in cold, mostly sputtered multilayers by a factor of 1.8 on average, with 16 too high, and several off by over threefold. A magnet counted by a quarter of the sum of its two spins' resistances. Without the 4 pairs that mix most in those samples the mean factor was 1.6. Where two pairs' measurements differ by over 75%, it ordered them rightly 83% of the time. Through a layer of h-BN it was many orders of magnitude under the one measurement, whose transferred sheet may not have been in clean contact. We found no usable measurement for a conducting liner, a residue or a compound's join."], "members": [{"member": "none", "note": "4:4 cells of Ru:Ir, with their closest rows 0° apart and strains of up to 0.3%. Other forms, in r²SCAN: 0.321 (0.03 J/m² higher).", "r²SCAN": 0.307, "PBEsol": 0.305, "LAK": 0.32, "PBEsol+SOC": 0.319}, {"member": "about 25%", "note": "8:8 cells of Ru:Ir, with their closest rows 0° apart and strains of up to 0.3%. Other samples, in r²SCAN: 0.31 (0.01 J/m² higher) and 0.309 (0.02 J/m² higher).", "r²SCAN": 0.31, "PBEsol": 0.304, "LAK": 0.32, "PBEsol+SOC": 0.318}, {"member": "about 50%", "note": "8:8 cells of Ru:Ir, with their closest rows 0° apart and strains of up to 0.3%. Other samples, in r²SCAN: 0.316 (0.00 J/m² higher) and 0.317 (0.01 J/m² higher).", "r²SCAN": 0.32, "PBEsol": 0.314, "LAK": 0.327, "PBEsol+SOC": 0.332}], "agreement": {"margin": 0.02, "all methods": {"on_each_member's_sign": {"agree": 3, "disagree": 0}, "on_each_pair's_order": {"agree": 0, "disagree": 0, "too_close_to_tell": 3}}, "PBEsol against r²SCAN": {"on_each_member's_sign": {"agree": 3, "disagree": 0}, "on_each_pair's_order": {"agree": 0, "disagree": 0, "too_close_to_tell": 3}, "mean_difference": -0.00467, "mean_absolute_difference_as_percent_of_the_mean_size": 1.5, "mean_absolute_difference_in_changes_between_members_as_percent_of_their_mean_size": null}, "LAK against r²SCAN": {"on_each_member's_sign": {"agree": 3, "disagree": 0}, "on_each_pair's_order": {"agree": 0, "disagree": 0, "too_close_to_tell": 3}, "mean_difference": 0.01, "mean_absolute_difference_as_percent_of_the_mean_size": 3.2, "mean_absolute_difference_in_changes_between_members_as_percent_of_their_mean_size": null}, "PBEsol+SOC against r²SCAN": {"on_each_member's_sign": {"agree": 3, "disagree": 0}, "on_each_pair's_order": {"agree": 0, "disagree": 0, "too_close_to_tell": 3}, "mean_difference": 0.0107, "mean_absolute_difference_as_percent_of_the_mean_size": 3.4, "mean_absolute_difference_in_changes_between_members_as_percent_of_their_mean_size": null}}}, {"quantity": "the work of adhesion (the least, where several interfaces were parted), in J/m²", "methods_and_checks": ["Plane-wave DFT, at 0 K, with the other methods as single points. Works of adhesion missed our lab check, on 12 similar pairs, nearly all with Cu. Clean cells at 0 K differed from the measurements, most of which were made hot, by 99% of their size on average (10 too high)."], "members": [{"member": "none", "note": "4:4 cells of Ru:Ir, with their closest rows 0° apart and strains of up to 0.3%.", "r²SCAN": 5.5, "PBEsol": 5.86, "RPBE": 4.62}, {"member": "about 25%", "note": "8:8 cells of Ru:Ir, with their closest rows 0° apart and strains of up to 0.3%.", "r²SCAN": 5.61, "PBEsol": 5.98, "RPBE": 4.73}, {"member": "about 50%", "note": "8:8 cells of Ru:Ir, with their closest rows 0° apart and strains of up to 0.3%.", "r²SCAN": 5.66, "PBEsol": 6.02, "RPBE": 4.77}], "agreement": {"margin": 0.05, "all methods": {"on_each_member's_sign": {"agree": 3, "disagree": 0}, "on_each_pair's_order": {"agree": 2, "disagree": 0, "too_close_to_tell": 1}}, "PBEsol against r²SCAN": {"on_each_member's_sign": {"agree": 3, "disagree": 0}, "on_each_pair's_order": {"agree": 2, "disagree": 0, "too_close_to_tell": 1}, "mean_difference": 0.363, "mean_absolute_difference_as_percent_of_the_mean_size": 6.5, "mean_absolute_difference_in_changes_between_members_as_percent_of_their_mean_size": 6.3}, "RPBE against r²SCAN": {"on_each_member's_sign": {"agree": 3, "disagree": 0}, "on_each_pair's_order": {"agree": 2, "disagree": 0, "too_close_to_tell": 1}, "mean_difference": -0.883, "mean_absolute_difference_as_percent_of_the_mean_size": 15.8, "mean_absolute_difference_in_changes_between_members_as_percent_of_their_mean_size": 6.3}}}]}